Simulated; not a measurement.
{"formula": "ScFe6Sn6", "space_group": "P6/mmm", "property": "magnetocrystalline anisotropy and orbital moments", "method": {"name": "r²SCAN with spin–orbit coupling, in the projected form, by second variation, summed by tetrahedra, without the spins' canting", "program": "dft", "known_error": "On 20 ferromagnetic metals in our tests, given their measured structures and orders, it had the measured easy direction for 16 and the anisotropy constant within a factor of two for 10, but another order can reverse its sign. r²SCAN has no unique form for spins that can tilt. On 60 random magnets with small cells, in the DFT code but with smearing, older PAW data and coarser k-meshes, the spin–orbit part in its multicollinear form, which we trust less, differed from the projected form's by a median of 21%, and had the other sign for 6."}, "notes": ["The anisotropy is for 0 K, and includes the dipolar energy. We haven't tested the orbital moments against measurements.", "An element's sites are numbered as they come in the structure.", "The remaining notes are on the crystal's structure and ground state.", "r²SCAN puts the magnetic metals Cr, Fe and Co too low in energy beside many of their compounds, so one that has been made can seem unstable, most of all where that element is among its competing phases. r²SCAN puts grey tin, the reference for Sn, about 0.1 eV per atom too far below white tin, the metal (against the real difference in Mehl et al., arXiv:2010.07168). So a metal's formation energy can be about 0.1 eV too high for each Sn atom, as our fit to measured intermetallics also finds, with a wide scatter. That changes its energy above the hull only where elemental Sn is a competing phase.", "r²SCAN can give a metal moments that are too large, or that the real one lacks, and can choose the wrong order."], "structure": {"cell": {"a": 5.367, "c": 8.91}, "sites": [["Sc", "1a", 0, 0, 0], ["Fe", "6i", 0.5, 0, 0.2467], ["Sn", "2c", "1/3", "2/3", 0], ["Sn", "2d", "1/3", "2/3", 0.5], ["Sn", "2e", 0, 0, 0.3311]], "relaxed_in": "r²SCAN", "starting_structure": "a calculated one from the Materials Project"}, "values": {"anisotropy_constant_MJ_per_m3": -1.4, "anisotropy_energy_meV_per_magnetic_atom": -0.32, "easy_plane_at_right_angles_to": "c", "direction_is_clear_of_the_k_point_error": true, "orbital_moments_μB": {"spins along c": {"Fe": 0.075, "Sn3": 0.0}, "spins along a": {"Fe": 0.074, "Sn3": 0.006}}}, "ground_state": {"method": "r²SCAN", "program": "dft", "energy_above_hull_meV_per_atom": 51, "magnetic_order": "antiferromagnetic"}, "notes_on_the_results": {"notes": ["In the calculated order, spins are parallel out to 2.68 Å, and opposed in all of the Fe–Fe pairs at 4.40 Å and in all at 4.51 Å. The real crystal's pattern can be another.", "Spin–orbit coupling is added to the collinear state by second variation. In r²SCAN the spin moments within atomic spheres are Fe ±2.70, Sn3 ±0.03 μB.", "The spins lie in the plane at right angles to c. Along c they cost 0.323 meV per magnetic atom more, so K = −1.40 MJ/m³, to within about 0.03 from the k-points and how they are summed.", "In meV per magnetic atom, the energy along a less that along c is made of −0.219 from spin–orbit coupling in second variation with smearing, +0.003 from removing the smearing and −0.107 from the dipolar fields between the atoms (without a sample's shape). Half the change in each element's spin–orbit energy is Sc −0.001, Fe +0.082, Sn −0.297. That splits what two elements cause together equally between them, and would add up to the first part if second order were exact.", "Orbital moments are means over a site's atoms, projected on orthogonalised (Löwdin) atomic orbitals, in second variation, and positive where parallel to the atom's spin.", "The dipolar part is summed over the spin density of the run without spin–orbit coupling. It leaves out each atom's field on itself, taking an atom to be all the points that lie nearest to it.", "In its projected form, r²SCAN sees the spin density only along the direction that is being tested, so a tilt of the spins away from that direction has no exchange field. Symmetry lets the spins cant when they lie along some of these directions. The projected form leaves out the energy of that canting, which can exceed the whole anisotropy, and reverse its sign.", "The finest k-mesh has 1,960 points. The directions' energies are summed on it by tetrahedra, which have no smearing but converge more slowly with the k-mesh. The density, the spin and orbital moments and the elements' shares have a Gaussian smearing of 0.1 eV. The PAW data and the cutoff, of 561 eV, are the defaults of the DFT code."]}, "run_times": {"this_property": ["r²SCAN single point (13 atoms, 245 k-points, spin-polarised): 1.8 min on 4 vCPUs (Intel Xeon).", "NumPy and SciPy, dipolar sum over the spin density: 20 s on 4 vCPUs (Intel Xeon).", "r²SCAN single point with force-theorem magnetic anisotropy, continued from the converged state (13 atoms, 245 k-points, 1,960-point k-mesh for the non-self-consistent bands, spin-polarised): 16 min on 4 vCPUs (Intel Xeon).", "Together these used 71 vCPU-minutes."]}}